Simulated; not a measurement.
{"formula": "BiInS3", "space_group": "Pnma", "property": "lattice thermal conductivity", "of": {"temperature_K": 300}, "method": {"name": "the phonons' Boltzmann equation with three-phonon, four-phonon and isotope scattering, and wave-like tunnelling between branches, on forces from r²SCAN+rVV10", "program": "The DFT code, phono3py 4.13 and FourPhonon 1.3, with our own scripts for the force constants", "known_error": "In our test of r²SCAN near 300 K on 44 crystals that are bonded in three dimensions, it lay typically 13% above single crystals' measured values and 50% above polycrystals', and one in ten was off by a factor of 2."}, "notes": ["The crystal is taken as perfectly ordered, and any mixing of its elements on one kind of site, as in a solid solution, would usually lower the conductivity, and greatly if their masses differ widely.", "The conductivity is a mean over directions, for the perfect lattice as it is at 0 K, whether or not that survives to this temperature.", "The force constants were fitted to the forces in 70 randomly displaced supercells, with Born charges found by perturbation theory with r²SCAN.", "The strongest bonds set the cubic forces' share, which says little of a loosely held atom.", "The carriers' medians are weighted by the heat that each mode carries, and that of the free path needn't be the product of the other two. These medians follow whichever modes still carry the heat, so more scattering can raise them.", "The carriers' speed along a direction is only its part that way, and the figures that name no direction are of the mean.", "Branches are counted from the lowest at each wavevector.", "The phonons' mesh has 325 wavevectors, and a listed mode's share of the heat is that of all its equivalent wavevectors together. The modes nearest Γ also stand for the longer waves that the mesh misses, so their shares, and those of the lowest frequencies, depend on the mesh.", "Tunnelling between branches is in the conductivity, and is left out of the shares of the heat and of the medians.", "The grains' walls are taken to scatter every phonon. The values by axis within one grain have the bulk crystal's tunnelling.", "Wavevectors q are in the reciprocal axes of the conventional cell.", "The vibrations are calculated without spin–orbit coupling, which can shift them with such heavy atoms.", "The remaining notes are on the crystal's structure and ground state.", "Without spin–orbit coupling, the gap in r²SCAN+rVV10 of a compound of Pb, Bi or Po can be far wider than the real one, as it is in PbTe and Bi₂Te₃.", "With spin–orbit coupling a gap in r²SCAN+rVV10 is usually too narrow, so it needn't be nearer the real one than the gap without."], "caution": "The crystal's structure or ground state is in some doubt; see the notes after the results.", "values": {"conductivity_W_per_m_K": 1.6, "conductivity_by_axis_W_per_m_K": {"a": 1.2, "b": 2.5, "c": 0.96}, "isotopically_pure_conductivity_W_per_m_K": 1.6, "conductivity_in_100_nm_grains_W_per_m_K": 1.2, "conductivity_by_axis_within_one_100_nm_grain_W_per_m_K": {"a": 0.88, "b": 2.0, "c": 0.65}, "frequency_below_which_heat_is_carried_in_100_nm_grains_cm-1": {"50%": 38, "90%": 146}, "percent_of_heat_by_the_lowest_three_branches_in_100_nm_grains": 42, "lattice_thermal_diffusivity_mm2_per_s": 0.97, "isochoric_heat_capacity_MJ_per_m3_K": 1.61, "heat_carriers": {"median_free_path_nm": 21, "median_speed_km_per_s": 1.5, "median_lifetime_ps": 14, "percent_of_heat_capacity_that_carries_half_the_heat": 0.97}, "heat_carriers_along_the_best_direction": {"median_speed_km_per_s": 1.3, "median_lifetime_ps": 9.1, "percent_of_heat_capacity_that_carries_half_the_heat": 1.3}, "heat_carriers_along_the_worst_direction": {"median_speed_km_per_s": 1.3, "median_lifetime_ps": 26, "percent_of_heat_capacity_that_carries_half_the_heat": 0.1}, "frequency_below_which_heat_is_carried_cm-1": {"50%": 30, "90%": 102}, "percent_of_heat_by_frequency_cm-1": {"0 to 20": 29, "20 to 40": 35, "40 to 60": 13, "60 to 80": 7, "80 to 100": 5, "100 to 120": 2, "120 to 140": 1, "140 to 160": 1, "160 to 180": 1, "180 to 200": 1, "over 200": 4}, "percent_of_heat_by_branch": {"1": 23, "2": 19, "3": 12, "4": 7, "5": 6, "6": 2, "7 to 60": 30}, "modes_that_carry_the_most_heat": [{"branch": 2, "at": "q = (0, 0, 1/5)", "equivalent_wavevectors": 2, "frequency_cm-1": 8, "speed_km_per_s": 1.6, "lifetime_ps": 270, "percent_of_heat": 3.9}, {"branch": 1, "at": "q = (0, 1/13, 0)", "equivalent_wavevectors": 2, "frequency_cm-1": 13, "speed_km_per_s": 1.9, "lifetime_ps": 130, "percent_of_heat": 3.7}, {"branch": 3, "at": "q = (1/5, 0, 0)", "equivalent_wavevectors": 2, "frequency_cm-1": 22, "speed_km_per_s": 2.8, "lifetime_ps": 53, "percent_of_heat": 3.6}, {"branch": 1, "at": "q = (1/5, 1/13, 1/5)", "equivalent_wavevectors": 8, "frequency_cm-1": 19, "speed_km_per_s": 1.7, "lifetime_ps": 31, "percent_of_heat": 2.2}, {"branch": 1, "at": "q = (1/5, 0, 0)", "equivalent_wavevectors": 2, "frequency_cm-1": 11, "speed_km_per_s": 1.5, "lifetime_ps": 100, "percent_of_heat": 2.1}, {"branch": 2, "at": "q = (1/5, 1/13, 0)", "equivalent_wavevectors": 4, "frequency_cm-1": 18, "speed_km_per_s": 1.8, "lifetime_ps": 48, "percent_of_heat": 2.1}, {"branch": 1, "at": "q = (1/5, 1/13, 0)", "equivalent_wavevectors": 4, "frequency_cm-1": 16, "speed_km_per_s": 1.7, "lifetime_ps": 53, "percent_of_heat": 2.0}, {"branch": 3, "at": "q = (0, 1/13, 0)", "equivalent_wavevectors": 2, "frequency_cm-1": 26, "speed_km_per_s": 3.6, "lifetime_ps": 19, "percent_of_heat": 2.0}], "heat_capacity_weighted_anharmonic_linewidth_percent_of_frequency": 3.7, "cubic_forces_at_classical_thermal_displacements_percent_of_harmonic": 18, "four_phonon_percent_of_heat_carrying_phonons_scattering": 7, "tunnelling_percent_of_conductivity": 15}, "structure": {"cell": {"a": 9.333, "b": 3.903, "c": 13.11}, "sites": [["Bi", "4c", 0.0166, 0.25, 0.155], ["In", "4c", 0.1571, 0.25, 0.5428], ["S", "4c", 0.1605, 0.25, 0.9776], ["S", "4c", 0.3053, 0.25, 0.7095], ["S", "4c", 0.4965, 0.25, 0.1153]], "relaxed_in": "r²SCAN+rVV10", "starting_structure": "a calculated one from the Alexandria database"}, "ground_state": {"method": "r²SCAN+rVV10", "program": "dft", "energy_above_hull_meV_per_atom": 0, "magnetic_order": "none"}, "notes_on_the_results": {"notes": ["The conductivity would be 7% higher without four-phonon scattering, and 1% lower in the relaxation-time approximation.", "Our own correction for the longest sound waves, which phono3py's mesh samples poorly, gives 12% of the conductivity.", "Tunnelling isn't calculated again for the mean values without four-phonon scattering, with one isotope of each element and in grains, but is held at 0.23 W/(m K).", "By the fitted force constants, the lowest optical mode at Γ is 25 cm⁻¹, moving the atoms mostly along a, with 52% of its kinetic energy on Bi, 26% on In and 22% on S; and the lowest mode of the waves that double the cell, at q = (0, 0, 1/2), is 18 cm⁻¹, moving the atoms mostly along a, with 51% of its kinetic energy on Bi, 27% on In and 22% on S. Under 40 cm⁻¹ the fit can be off by tens of cm⁻¹, and can hide a weak instability.", "A separate calculation of its harmonic spectrum, by frozen waves, found no imaginary mode at its own wavevectors.", "The remaining notes are on the crystal's structure and ground state.", "Learned potentials relaxed some other structures of this formula and put them higher, and DFT didn't calculate them, so one may still be lower."]}, "run_times": {"this_property": ["Drawing of randomly displaced supercells: 2 s on 4 vCPUs (AMD EPYC).", "r²SCAN+rVV10 single point, 74 runs: from 14 s (60 atoms, 2×2×2 k-mesh) to 98 s (100 atoms, 12 k-points) on 16 vCPUs, summing to 36 min.", "r²SCAN DFPT permittivity and Born charges with their ground state (20 atoms, 36 k-points, further k-points of its own for the field's response): 36 s on 16 vCPUs (AMD EPYC).", "phono3py and FourPhonon, phonon Boltzmann transport with three-phonon scattering and randomly sampled four-phonon processes, after a fit of force constants to given forces (20 atoms, 325 three-phonon q-points): 3.3 min on 16 vCPUs (Intel Xeon).", "Together these used 11 vCPU-hours."]}}